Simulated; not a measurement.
{"series": "Films of Ca2Pd3Ge (space group R-3m) with diffuse faces", "what_changes": "the face and the current's direction", "about": "These values are gathered from the members' own records, and the series may have further members that aren't given here. A pair of members is compared in the methods that have both. The methods disagree on it if two put it in opposite orders, each by more than any stated margin, and it's otherwise too close to tell if one is within that margin. Signs are counted likewise. A percentage is null where the mean size is within the margin. Agreement between methods doesn't show that they're right.", "quantities": [{"quantity": "the resistivity at 10 nm and 295 K, in µΩ cm", "methods_and_checks": ["Plane-wave PAW DFT, on perfect crystals, each at its functional's own 0 K lattice. Each film or square line is a flawless single crystal at 295 K, with the bulk's bands, and with walls that are assumed to scatter every electron diffusely. Grain boundaries, liners, surface states and confinement are left out, so the narrowest widths only show that model's limit. It's solved in the relaxation-time approximation, in which each state takes the transport time of the nearest patch of the Fermi surface in the bulk's full Boltzmann solution for scattering by phonons. A mean is over 192 evenly spread orientations, as for long grains in series. This model passed its lab check on elemental metals' films. With diffuse faces the main method differed from 16 measured rises in resistivity of thin single-crystal films, of 6 elemental metals and nearly all from one laboratory, by 39% on average (12 too low), where our limit for passing is 50%, and gave about half of the one magnet's. It differed from 12 less certain values by a factor of 1.5 on average. An earlier study of this model missed a stricter limit on more films. Lines are unchecked. No compound has a firm check. The indices count a conventional cell whose a, b and c are 5.62, 5.62 and 12.31 Å."], "members": [{"member": "(0001), with the current along [11-20]", "r²SCAN": 30.1, "PBEsol": 30.5, "RPBE": 32.5, "r²SCAN with spin–orbit coupling": 30.8}, {"member": "(0001), with the current at right angles to [11-20]", "r²SCAN": 30.1, "PBEsol": 30.5, "RPBE": 32.5, "r²SCAN with spin–orbit coupling": 30.8}, {"member": "(10-10), with the current along [-12-10]", "r²SCAN": 28.6, "PBEsol": 28.1, "RPBE": 30.6, "r²SCAN with spin–orbit coupling": 29.2}, {"member": "(10-10), with the current at right angles to [-12-10]", "r²SCAN": 14.5, "PBEsol": 12.8, "RPBE": 15.2, "r²SCAN with spin–orbit coupling": 14.7}, {"member": "(11-20), with the current along [1-10-1]", "r²SCAN": 19.1, "PBEsol": 17.9, "RPBE": 20.5, "r²SCAN with spin–orbit coupling": 19.5}, {"member": "(11-20), with the current at right angles to [1-10-1]", "r²SCAN": 26.4, "PBEsol": 25.2, "RPBE": 28.0, "r²SCAN with spin–orbit coupling": 27.0}, {"member": "(10-11), with the current along [01-1-1]", "r²SCAN": 19.5, "PBEsol": 18.4, "RPBE": 20.8, "r²SCAN with spin–orbit coupling": 19.9}, {"member": "(10-11), with the current at right angles to [01-1-1]", "r²SCAN": 25.1, "PBEsol": 24.3, "RPBE": 26.8, "r²SCAN with spin–orbit coupling": 25.6}], "agreement": {"margin": 0.3, "all methods": {"on_each_member's_sign": {"agree": 8, "disagree": 0}, "on_each_pair's_order": {"agree": 26, "disagree": 0, "too_close_to_tell": 2}}, "PBEsol against r²SCAN": {"on_each_member's_sign": {"agree": 8, "disagree": 0}, "on_each_pair's_order": {"agree": 27, "disagree": 0, "too_close_to_tell": 1}, "mean_difference": -0.713, "mean_absolute_difference_as_percent_of_the_mean_size": 3.8, "mean_absolute_difference_in_changes_between_members_as_percent_of_their_mean_size": 13.0}, "RPBE against r²SCAN": {"on_each_member's_sign": {"agree": 8, "disagree": 0}, "on_each_pair's_order": {"agree": 26, "disagree": 0, "too_close_to_tell": 2}, "mean_difference": 1.69, "mean_absolute_difference_as_percent_of_the_mean_size": 7.0, "mean_absolute_difference_in_changes_between_members_as_percent_of_their_mean_size": 10.0}, "r²SCAN with spin–orbit coupling against r²SCAN": {"on_each_member's_sign": {"agree": 8, "disagree": 0}, "on_each_pair's_order": {"agree": 27, "disagree": 0, "too_close_to_tell": 1}, "mean_difference": 0.512, "mean_absolute_difference_as_percent_of_the_mean_size": 2.1, "mean_absolute_difference_in_changes_between_members_as_percent_of_their_mean_size": 3.0}}}]}